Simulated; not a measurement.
{"series": "A metal's adatom takes a ligand from the terrace and desorbs (the element that it takes: Cl; the atoms of that element that it already has: 2; its other ligands, which are O atoms: 0; the atoms of that element on the cell's terrace: 1)", "what_changes": "the metal and its face", "about": "These values are gathered from the members' own records, and the series may have further members that aren't given here. A pair of members is compared in the methods that have both. The methods disagree on it if two put it in opposite orders, each by more than any stated margin, and it's otherwise too close to tell if one is within that margin. Signs are counted likewise. A percentage is null where the mean size is within the margin. Agreement between methods doesn't show that they're right.", "quantities": [{"quantity": "the barrier to the ligand's uptake, from the lowest earlier minimum, in eV", "methods_and_checks": [{"for": ["Al on Al(111)", "Al on NiAl(110)", "Al on RuAl(110)", "Au on Au(111)", "Ir on Ir(111)", "Mo on Mo(110)", "Nb on Nb(110)", "Pt on Pt(111)", "Re on Re(0001)", "Ru on Ru(0001)", "Ru on RuAl(110)", "Ta on Ta(110)", "W on W(110)"], "about": "Plane-wave PAW DFT on slabs in the DFT code, with no zero-point terms. A learned potential proposed the structures, r²SCAN+rVV10 converged them, and any other method is a single point on those. This sort of step hasn't been checked against measurements. In a related check of 14 measured bonds of H, O, Cl and I atoms to metals, r²SCAN+rVV10 overbound by a mean 12% (28% in the four with a halogen), where RPBE erred by 5%. RPBE has no dispersion term, so can put a state that dispersion binds, as it does a large adsorbed molecule, far too high. The methods' agreement is therefore also counted without it. Each member's path starts from just one arrangement. So a difference of several tenths of an eV, or as much as a barrier itself, may only reflect the side from which the ligand comes, or a missed path."}, {"for": ["Co on Co(0001)", "Rh on Rh(111)", "Ru on Ru(10-10)", "Ti on Ti(0001)"], "about": "Plane-wave PAW DFT on slabs in the DFT code, with no zero-point terms. A learned potential proposed the structures, r²SCAN+rVV10 converged them, and any other method is a single point on those. This sort of step hasn't been checked against measurements. In a related check of 14 measured bonds of H, O, Cl and I atoms to metals, r²SCAN+rVV10 overbound by a mean 12% (28% in the four with a halogen), where RPBE erred by 5%. The methods' agreement is therefore also counted without them. Each member's path starts from just one arrangement. So a difference of several tenths of an eV, or as much as a barrier itself, may only reflect the side from which the ligand comes, or a missed path."}], "members": [{"member": "Al on Al(111)", "r²SCAN+rVV10": 0.11, "rev-vdW-DF2": 0.07, "RPBE": 0.09}, {"member": "Al on NiAl(110)", "note": "The barrier counts from before a move of 1.4 Å to the path's start, whose own saddle wasn't located. Its path ends 0.23 eV above the lowest adsorbed product found. ", "r²SCAN+rVV10": 0.26, "rev-vdW-DF2": 0.17, "RPBE": 0.13}, {"member": "Al on RuAl(110)", "note": "Its own record lists a doubt.", "r²SCAN+rVV10": 0.21, "rev-vdW-DF2": 0.25, "RPBE": 0.26}, {"member": "Au on Au(111)", "note": "The path rises with no saddle."}, {"member": "Co on Co(0001)", "note": "Its own record lists a doubt. Its saddle is very loose, or another motion's. The barrier's saddle is that of the approach across the terrace, with the new bond's atoms still 3.7 Å apart.", "r²SCAN+rVV10": 0.28}, {"member": "Ir on Ir(111)", "note": "Another ligand's bond also changes on the way, so the path isn't that of this uptake alone."}, {"member": "Mo on Mo(110)", "note": "Another ligand's bond also changes on the way, so the path isn't that of this uptake alone. It counts from a form of the surface 0.15 eV below the prepared one."}, {"member": "Nb on Nb(110)", "note": "Its own record lists a doubt. One of its adsorbed product's ligands still sits in a hollow of the terrace.", "rev-vdW-DF2": 0.46, "RPBE": 0.54}, {"member": "Pt on Pt(111)", "note": "Its own record lists a doubt. Its saddle is very loose, or another motion's. The barrier's saddle is that of the approach across the terrace, with the new bond's atoms still 3.4 Å apart. Its path ends 0.17 eV above the lowest adsorbed product found.", "r²SCAN+rVV10": 0.54, "RPBE": 0.33}, {"member": "Re on Re(0001)", "note": "Its own record lists a doubt. It counts from a form of the surface 0.12 eV below the prepared one. The barrier counts from before a move of 4.1 Å to the path's start, whose own saddle wasn't located. ", "r²SCAN+rVV10": 1.28, "rev-vdW-DF2": 1.15, "RPBE": 0.98}, {"member": "Rh on Rh(111)", "note": "Its own record lists a doubt. The barrier counts from before a move of 1.4 Å to the path's start, whose own saddle wasn't located. ", "rev-vdW-DF2": 0.37}, {"member": "Ru on Ru(0001)", "note": "Only a part of the step has a saddle."}, {"member": "Ru on Ru(10-10)", "note": "Its own record lists a doubt.", "r²SCAN+rVV10": 0.46, "RPBE": 0.44}, {"member": "Ru on RuAl(110)", "note": "Its own record lists a doubt. The barrier's saddle is that of the approach across the terrace, with the new bond's atoms still 4.1 Å apart. The new bond forms over another saddle than the barrier's, which r²SCAN+rVV10 puts at +0.45 eV from the surface before the step.", "rev-vdW-DF2": 0.56, "RPBE": 0.57}, {"member": "Ta on Ta(110)", "note": "Its own record lists a doubt. It counts from a form of the surface 0.21 eV below the prepared one. The barrier's saddle is that of the approach across the terrace, with the new bond's atoms still 4.5 Å apart. The new bond forms over another saddle than the barrier's, which r²SCAN+rVV10 puts at +0.57 eV from the surface before the step.", "r²SCAN+rVV10": 0.6, "rev-vdW-DF2": 0.61, "RPBE": 0.82}, {"member": "Ti on Ti(0001)", "note": "Another ligand's bond also changes on the way, so the path isn't that of this uptake alone. One of its adsorbed product's ligands still sits in a hollow of the terrace."}, {"member": "W on W(110)", "note": "Its own record lists a doubt.", "r²SCAN+rVV10": 1.25, "rev-vdW-DF2": 1.15, "RPBE": 0.9}]}, {"quantity": "the reaction energy of the ligand's uptake, to the lowest adsorbed product found, in eV", "methods_and_checks": [{"for": ["Al on Al(111)", "Al on NiAl(110)", "Al on RuAl(110)", "Au on Au(111)", "Ir on Ir(111)", "Mo on Mo(110)", "Nb on Nb(110)", "Pt on Pt(111)", "Re on Re(0001)", "Ru on Ru(0001)", "Ru on RuAl(110)", "Ta on Ta(110)", "W on W(110)"], "about": "Plane-wave PAW DFT on slabs in the DFT code, with no zero-point terms. A learned potential proposed the structures, r²SCAN+rVV10 converged them, and any other method is a single point on those. This sort of step hasn't been checked against measurements. In a related check of 14 measured bonds of H, O, Cl and I atoms to metals, r²SCAN+rVV10 overbound by a mean 12% (28% in the four with a halogen), where RPBE erred by 5%. RPBE has no dispersion term, so can put a state that dispersion binds, as it does a large adsorbed molecule, far too high. The methods' agreement is therefore also counted without it."}, {"for": ["Co on Co(0001)", "Rh on Rh(111)", "Ru on Ru(10-10)", "Ti on Ti(0001)"], "about": "Plane-wave PAW DFT on slabs in the DFT code, with no zero-point terms. A learned potential proposed the structures, r²SCAN+rVV10 converged them, and any other method is a single point on those. This sort of step hasn't been checked against measurements. In a related check of 14 measured bonds of H, O, Cl and I atoms to metals, r²SCAN+rVV10 overbound by a mean 12% (28% in the four with a halogen), where RPBE erred by 5%. The methods' agreement is therefore also counted without them."}], "members": [{"member": "Al on Al(111)", "r²SCAN+rVV10": -0.33, "rev-vdW-DF2": -0.26, "RPBE": -0.25}, {"member": "Al on NiAl(110)", "r²SCAN+rVV10": -0.1, "rev-vdW-DF2": -0.22, "RPBE": -0.38}, {"member": "Al on RuAl(110)", "note": "Its own record lists a doubt.", "r²SCAN+rVV10": 0.11, "rev-vdW-DF2": 0.14, "RPBE": 0.08}, {"member": "Au on Au(111)", "note": "Its own record lists a doubt.", "RPBE": 0.57}, {"member": "Co on Co(0001)", "note": "Its own record lists a doubt.", "r²SCAN+rVV10": 0.07}, {"member": "Ir on Ir(111)", "note": "Its own record lists a doubt.", "r²SCAN+rVV10": 0.04, "rev-vdW-DF2": -0.03, "RPBE": -0.14}, {"member": "Mo on Mo(110)", "note": "Its own record lists a doubt. It counts from a form of the surface 0.15 eV below the prepared one.", "r²SCAN+rVV10": 0.88, "rev-vdW-DF2": 0.95, "RPBE": 1.02}, {"member": "Nb on Nb(110)", "note": "Its own record lists a doubt. One of its adsorbed product's ligands still sits in a hollow of the terrace.", "r²SCAN+rVV10": 0.4, "rev-vdW-DF2": 0.36}, {"member": "Pt on Pt(111)", "note": "Its own record lists a doubt.", "r²SCAN+rVV10": 0.12, "rev-vdW-DF2": -0.02, "RPBE": -0.39}, {"member": "Re on Re(0001)", "note": "Its own record lists a doubt. It counts from a form of the surface 0.12 eV below the prepared one.", "r²SCAN+rVV10": 1.18, "rev-vdW-DF2": 1.13, "RPBE": 1.06}, {"member": "Rh on Rh(111)", "note": "Its own record lists a doubt.", "r²SCAN+rVV10": 0.32, "rev-vdW-DF2": 0.25, "RPBE": 0.29}, {"member": "Ru on Ru(0001)", "note": "Its own record lists a doubt.", "r²SCAN+rVV10": 1.1, "rev-vdW-DF2": 1.02, "RPBE": 0.87}, {"member": "Ru on Ru(10-10)", "note": "Its own record lists a doubt.", "r²SCAN+rVV10": 0.35}, {"member": "Ru on RuAl(110)", "note": "Its own record lists a doubt.", "r²SCAN+rVV10": 0.38, "rev-vdW-DF2": 0.49}, {"member": "Ta on Ta(110)", "note": "Its own record lists a doubt. It counts from a form of the surface 0.21 eV below the prepared one.", "r²SCAN+rVV10": 0.43, "RPBE": 0.73}, {"member": "Ti on Ti(0001)", "note": "Its own record lists a doubt. One of its adsorbed product's ligands still sits in a hollow of the terrace.", "r²SCAN+rVV10": 0.28, "rev-vdW-DF2": 0.32, "RPBE": 0.4}, {"member": "W on W(110)", "note": "Its own record lists a doubt.", "r²SCAN+rVV10": 0.99, "rev-vdW-DF2": 0.91, "RPBE": 0.63}]}, {"quantity": "the desorption energy of the lowest adsorbed product found, in eV", "methods_and_checks": [{"for": ["Al on Al(111)", "Al on NiAl(110)", "Al on RuAl(110)", "Au on Au(111)", "Ir on Ir(111)", "Mo on Mo(110)", "Nb on Nb(110)", "Pt on Pt(111)", "Re on Re(0001)", "Ru on Ru(0001)", "Ru on RuAl(110)", "Ta on Ta(110)", "W on W(110)"], "about": "Plane-wave PAW DFT on slabs in the DFT code, with no zero-point terms. A learned potential proposed the structures, r²SCAN+rVV10 converged them, and any other method is a single point on those. This sort of step hasn't been checked against measurements. In a related check of 14 measured bonds of H, O, Cl and I atoms to metals, r²SCAN+rVV10 overbound by a mean 12% (28% in the four with a halogen), where RPBE erred by 5%. RPBE has no dispersion term, so can put a state that dispersion binds, as it does a large adsorbed molecule, far too high. The methods' agreement is therefore also counted without it."}, {"for": ["Co on Co(0001)", "Rh on Rh(111)", "Ru on Ru(10-10)", "Ti on Ti(0001)"], "about": "Plane-wave PAW DFT on slabs in the DFT code, with no zero-point terms. A learned potential proposed the structures, r²SCAN+rVV10 converged them, and any other method is a single point on those. This sort of step hasn't been checked against measurements. In a related check of 14 measured bonds of H, O, Cl and I atoms to metals, r²SCAN+rVV10 overbound by a mean 12% (28% in the four with a halogen), where RPBE erred by 5%. The methods' agreement is therefore also counted without them."}], "members": [{"member": "Al on Al(111)", "r²SCAN+rVV10": 1.19, "rev-vdW-DF2": 1.22}, {"member": "Al on NiAl(110)", "r²SCAN+rVV10": 1.82, "rev-vdW-DF2": 1.67, "RPBE": 0.74}, {"member": "Al on RuAl(110)", "note": "Its own record lists a doubt.", "r²SCAN+rVV10": 2.55, "rev-vdW-DF2": 2.26, "RPBE": 1.15}, {"member": "Au on Au(111)", "note": "Its own record lists a doubt.", "r²SCAN+rVV10": 3.63, "rev-vdW-DF2": 2.94, "RPBE": 1.24}, {"member": "Co on Co(0001)", "note": "Its own record lists a doubt.", "r²SCAN+rVV10": 4.47, "rev-vdW-DF2": 3.86}, {"member": "Ir on Ir(111)", "note": "Its own record lists a doubt.", "r²SCAN+rVV10": 4.71, "rev-vdW-DF2": 4.4, "RPBE": 2.8}, {"member": "Mo on Mo(110)", "note": "Its own record lists a doubt.", "r²SCAN+rVV10": 5.28, "rev-vdW-DF2": 5.25, "RPBE": 3.36}, {"member": "Nb on Nb(110)", "note": "Its own record lists a doubt. One of its adsorbed product's ligands still sits in a hollow of the terrace.", "r²SCAN+rVV10": 5.66, "rev-vdW-DF2": 5.32, "RPBE": 3.37}, {"member": "Pt on Pt(111)", "note": "Its own record lists a doubt.", "r²SCAN+rVV10": 4.33, "rev-vdW-DF2": 3.78, "RPBE": 2.27}, {"member": "Re on Re(0001)", "note": "Its own record lists a doubt.", "r²SCAN+rVV10": 5.49, "rev-vdW-DF2": 5.42, "RPBE": 3.55}, {"member": "Rh on Rh(111)", "note": "Its own record lists a doubt.", "r²SCAN+rVV10": 5.27, "rev-vdW-DF2": 4.9, "RPBE": 3.02}, {"member": "Ru on Ru(0001)", "note": "Its own record lists a doubt.", "r²SCAN+rVV10": 5.12, "rev-vdW-DF2": 5.08, "RPBE": 3.25}, {"member": "Ru on Ru(10-10)", "note": "Its own record lists a doubt.", "r²SCAN+rVV10": 6.95, "rev-vdW-DF2": 6.86, "RPBE": 4.93}, {"member": "Ru on RuAl(110)", "note": "Its own record lists a doubt.", "r²SCAN+rVV10": 5.05, "rev-vdW-DF2": 4.94, "RPBE": 3.08}, {"member": "Ta on Ta(110)", "note": "Its own record lists a doubt.", "r²SCAN+rVV10": 5.51, "rev-vdW-DF2": 5.08, "RPBE": 3.39}, {"member": "Ti on Ti(0001)", "note": "Its own record lists a doubt. One of its adsorbed product's ligands still sits in a hollow of the terrace.", "r²SCAN+rVV10": 4.77, "rev-vdW-DF2": 4.93, "RPBE": 3.21}, {"member": "W on W(110)", "note": "Its own record lists a doubt.", "r²SCAN+rVV10": 5.78, "rev-vdW-DF2": 5.75, "RPBE": 4.19}]}, {"quantity": "the reaction energy, to the product in the gas, in eV", "methods_and_checks": [{"for": ["Al on Al(111)", "Al on NiAl(110)", "Al on RuAl(110)", "Au on Au(111)", "Ir on Ir(111)", "Mo on Mo(110)", "Nb on Nb(110)", "Pt on Pt(111)", "Re on Re(0001)", "Ru on Ru(0001)", "Ru on RuAl(110)", "Ta on Ta(110)", "W on W(110)"], "about": "Plane-wave PAW DFT on slabs in the DFT code, with no zero-point terms. A learned potential proposed the structures, r²SCAN+rVV10 converged them, and any other method is a single point on those. This sort of step hasn't been checked against measurements. In a related check of 14 measured bonds of H, O, Cl and I atoms to metals, r²SCAN+rVV10 overbound by a mean 12% (28% in the four with a halogen), where RPBE erred by 5%. RPBE has no dispersion term, so can put a state that dispersion binds, as it does a large adsorbed molecule, far too high. The methods' agreement is therefore also counted without it."}, {"for": ["Co on Co(0001)", "Rh on Rh(111)", "Ru on Ru(10-10)", "Ti on Ti(0001)"], "about": "Plane-wave PAW DFT on slabs in the DFT code, with no zero-point terms. A learned potential proposed the structures, r²SCAN+rVV10 converged them, and any other method is a single point on those. This sort of step hasn't been checked against measurements. In a related check of 14 measured bonds of H, O, Cl and I atoms to metals, r²SCAN+rVV10 overbound by a mean 12% (28% in the four with a halogen), where RPBE erred by 5%. The methods' agreement is therefore also counted without them."}], "members": [{"member": "Al on Al(111)", "r²SCAN+rVV10": 0.86, "rev-vdW-DF2": 0.96, "RPBE": 0.17}, {"member": "Al on NiAl(110)", "r²SCAN+rVV10": 1.72, "rev-vdW-DF2": 1.44, "RPBE": 0.36}, {"member": "Al on RuAl(110)", "note": "Its own record lists a doubt.", "r²SCAN+rVV10": 2.67, "rev-vdW-DF2": 2.4, "RPBE": 1.23}, {"member": "Au on Au(111)", "note": "Its own record lists a doubt.", "r²SCAN+rVV10": 4.1, "rev-vdW-DF2": 3.4, "RPBE": 1.81}, {"member": "Co on Co(0001)", "note": "Its own record lists a doubt.", "r²SCAN+rVV10": 4.54, "rev-vdW-DF2": 4.26, "RPBE": 2.65}, {"member": "Ir on Ir(111)", "note": "Its own record lists a doubt.", "r²SCAN+rVV10": 4.76, "rev-vdW-DF2": 4.37, "RPBE": 2.66}, {"member": "Mo on Mo(110)", "note": "Its own record lists a doubt. It counts from a form of the surface 0.15 eV below the prepared one.", "r²SCAN+rVV10": 6.16, "rev-vdW-DF2": 6.2, "RPBE": 4.38}, {"member": "Nb on Nb(110)", "note": "Its own record lists a doubt. One of its adsorbed product's ligands still sits in a hollow of the terrace.", "r²SCAN+rVV10": 6.06, "rev-vdW-DF2": 5.69, "RPBE": 3.84}, {"member": "Pt on Pt(111)", "note": "Its own record lists a doubt.", "r²SCAN+rVV10": 4.45, "rev-vdW-DF2": 3.76, "RPBE": 1.88}, {"member": "Re on Re(0001)", "note": "Its own record lists a doubt. It counts from a form of the surface 0.12 eV below the prepared one.", "r²SCAN+rVV10": 6.67, "rev-vdW-DF2": 6.55, "RPBE": 4.6}, {"member": "Rh on Rh(111)", "note": "Its own record lists a doubt.", "r²SCAN+rVV10": 5.59, "rev-vdW-DF2": 5.16, "RPBE": 3.31}, {"member": "Ru on Ru(0001)", "note": "Its own record lists a doubt.", "r²SCAN+rVV10": 6.23, "rev-vdW-DF2": 6.1, "RPBE": 4.11}, {"member": "Ru on Ru(10-10)", "note": "Its own record lists a doubt.", "r²SCAN+rVV10": 7.3, "rev-vdW-DF2": 7.29, "RPBE": 5.39}, {"member": "Ru on RuAl(110)", "note": "Its own record lists a doubt.", "r²SCAN+rVV10": 5.43, "rev-vdW-DF2": 5.43, "RPBE": 3.66}, {"member": "Ta on Ta(110)", "note": "Its own record lists a doubt. It counts from a form of the surface 0.21 eV below the prepared one.", "r²SCAN+rVV10": 5.94, "rev-vdW-DF2": 5.55, "RPBE": 4.12}, {"member": "Ti on Ti(0001)", "note": "Its own record lists a doubt. One of its adsorbed product's ligands still sits in a hollow of the terrace.", "r²SCAN+rVV10": 5.04, "rev-vdW-DF2": 5.25, "RPBE": 3.61}, {"member": "W on W(110)", "note": "Its own record lists a doubt.", "r²SCAN+rVV10": 6.78, "rev-vdW-DF2": 6.65, "RPBE": 4.82}], "agreement": {"margin": 0.03, "all methods but RPBE": {"on_each_member's_sign": {"agree": 17, "disagree": 0}, "on_each_pair's_order": {"agree": 133, "disagree": 3}}, "all methods": {"on_each_member's_sign": {"agree": 17, "disagree": 0}, "on_each_pair's_order": {"agree": 130, "disagree": 4, "too_close_to_tell": 2}}, "rev-vdW-DF2 against r²SCAN+rVV10": {"on_each_member's_sign": {"agree": 17, "disagree": 0}, "on_each_pair's_order": {"agree": 133, "disagree": 3}, "mean_difference": -0.226, "mean_absolute_difference_as_percent_of_the_mean_size": 5.4, "mean_absolute_difference_in_changes_between_members_as_percent_of_their_mean_size": 14.9}, "RPBE against r²SCAN+rVV10": {"on_each_member's_sign": {"agree": 17, "disagree": 0}, "on_each_pair's_order": {"agree": 130, "disagree": 4, "too_close_to_tell": 2}, "mean_difference": -1.86, "mean_absolute_difference_as_percent_of_the_mean_size": 37.6, "mean_absolute_difference_in_changes_between_members_as_percent_of_their_mean_size": 24.6}}}]}